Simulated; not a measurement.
{"formula": "Na2Pb3I8", "space_group": "C2/m", "property": "Bader charges", "method": {"name": "r²SCAN+rVV10, with Bader's analysis of the density", "program": "our DFT code", "known_error": "In our tests on over 100 crystals, our DFT code's and VASP's mean charges of an element differed by 0.01 e in the median, and by about 0.3 e at most, in perchlorates, where our DFT code's match a calculation with all the electrons."}, "notes": ["Sites are numbered by element in the order of the structure's list, and are given only where an element's atoms differ by 0.05 e or more.", "A Bader charge is not an oxidation state: in a salt it's usually smaller, and in an alloy it also counts how the atoms share the space.", "Our own script averages the atoms' charges, and gives any maximum of the density on a bond between two like atoms of a non-metal or metalloid to those atoms.", "The values leave out spin–orbit coupling.", "The remaining notes are on the crystal's structure and ground state.", "Without spin–orbit coupling, the gap in r²SCAN+rVV10 of a halide of Tl or Pb is typically about 10% too narrow.", "With spin–orbit coupling a gap in r²SCAN+rVV10 is usually too narrow, so it needn't be nearer the real one than the gap without."], "caution": "The crystal's structure or ground state is in some doubt; see the notes after the results.", "structure": {"cell": {"a": 14.65, "b": 9.187, "c": 7.907, "beta": 90.87}, "sites": [["Na", "4i", 0.2719, 0, 0.9843], ["Pb", "2a", 0, 0, 0], ["Pb", "4h", 0, 0.2534, 0.5], ["I", "4i", 0.1327, 0, 0.3289], ["I", "4i", 0.374, 0, 0.643], ["I", "8j", 0.1309, 0.2401, 0.833]], "relaxed_in": "r²SCAN+rVV10", "starting_structure": "a calculated one from the Alexandria database"}, "values": {"mean_charges_e": {"Na": 0.87, "Pb": 1.01, "I": -0.6}, "charges_of_unlike_sites_e": {"I1": -0.56, "I2": -0.56, "I3": -0.63}, "mean_basin_volumes_Å3": {"Na": 10.4, "Pb": 26.8, "I": 53.0}}, "ground_state": {"method": "r²SCAN+rVV10", "program": "our DFT code", "energy_above_hull_meV_per_atom": 29, "magnetic_order": "none"}, "notes_on_the_results": {"notes": ["The remaining notes are on the crystal's structure and ground state.", "The crystal's relaxation moved far from the starting structure."]}, "run_times": {"this_property": ["Our DFT code, r²SCAN+rVV10 single point with Bader charges (13 atoms, 72 k-points): 22 s on 16 vCPUs (Intel Xeon)."]}}